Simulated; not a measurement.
{"material": "P6/mmm NbAu₂(10-10) on Fd-3m LaRh₂(111)", "family": "joints between two conductors", "design": {"substrate": "LaRh2", "film": "NbAu2", "fit": 1}, "method": "One abrupt interface between two stoichiometric slabs in vacuum, at 0 K, with the film strained to the substrate. Each crystal was relaxed beforehand in r²SCAN+rVV10 in VASP. The learned potential PET-MAD ranked its faces and endings, and with D3 chose the arrangement, and but for a ferromagnet set the film's thinning and inner displacements and each slab's far face, which DFT holds as they are. r²SCAN+rVV10 in our DFT code (PAW, 480 eV, dipole correction) relaxed up to 6 Å on each side of the interface, and the same atoms of each slab alone, for up to three pairs of endings. The values are those of the pair with the highest work of separation less what its two cuts cost in the potential.", "check_against_measurements": {"summary": "The works were compared with published values for 30 pairs. The 6 pairs of solid elements, whose values rest on estimated surface energies, were 0.27 J/m² off (root mean square), but the 24 of a metal on a carbide, nitride or boride, mostly measured as liquid drops and then raised by 28% (the median by which the solid metals' calculated surface energies exceed their liquids' measured surface tensions), were 1.3 J/m² too high on average, and their differences hardly beat predicting none (1.15 against 1.26 J/m²). The work functions of 41 faces, nearly all of elements, were 0.31 eV off, and 0.11 eV too low on average. Works between other compounds, and the distance, are unchecked. About a fifth of the library was added after this comparison: most of its magnets, ordered alloys and semimetals, every crystal of over 24 atoms, and those with Pr, Nd or a noble gas.", "properties": {"work of separation": {"bar": "missed, with an error in a change of 1.18 J/m², against a bar of 0.45 and 1.44 for predicting no change", "least_change_taken_as_resolved": "1.45 J/m²"}, "contact potential": {"bar": "missed, with an error in a change of 0.41 eV, against a bar of 0.30 and 0.82 for predicting no change", "least_change_taken_as_resolved": "0.45 eV"}}}, "known_limit": "Where a line on other endings gives only their values, their warnings weren't printed. Such an ending may have a field, charge in its bands, next to no gap or rearranged atoms, as about half of those in a test of junctions did.", "warnings": ["Nothing tests whether the two crystals would react, or whether this interface could be grown. Other faces, endings or oxygen contents can give very different values."], "caution": "Some of these results are doubtful; see the notes after them.", "substrate": {"formula": "LaRh2", "space_group": "Fd-3m", "lattice_lengths_A": [7.628, 7.628, 7.628], "face": "(111)", "cells_in_the_ending": 1, "outer_planes_before_relaxing": "La, Rh₃ at 1.7 Å", "bare_work_function_eV": 2.1}, "film": {"formula": "NbAu2", "space_group": "P6/mmm", "lattice_lengths_A": [4.65, 4.65, 2.733], "face": "(10-10)", "cells_in_the_ending": 1, "outer_planes_before_relaxing": "Au, Nb at 1.3 Å, Au at 2.7 Å", "bare_work_function_eV": 5.45}, "fit": "2 cells of NbAu₂(10-10) on 1 of LaRh₂(111), with [1-21-3] along [10-1], in 25.2 Å² and 36 atoms; the film is strained by +0.4% and −1.3% in the plane and +0.5% along its normal", "values": {"work_of_separation_J_per_m2": 3.71, "shortest_distance_across_A": 2.75, "contact_potential_eV": 3.36}, "standard_errors": {}, "definitions": {"work_of_separation_J_per_m2": "The energy to part the interface into two relaxed slabs, with the film still strained.", "shortest_distance_across_A": "The shortest distance between an atom of the substrate and one of the film.", "contact_potential_eV": "The film's work function less the substrate's, on the bare faces that join."}, "search": ["the learned potential PET-MAD, with D3's dispersion, relaxed 48 placings of 6 pairs of endings, and has a work of separation of 3.99 J/m² for this one", "LaRh₂ ends, before relaxing and in one cell of its face, in La, Rh₃ at 1.7 Å", "NbAu₂ ends, before relaxing and in one cell of its face, in Au, Nb at 1.3 Å, Au at 2.7 Å"], "other_endings": ["in the same DFT with LaRh₂ ending in Rh, La at 0.6 Å, Rh₃ at 2.2 Å and NbAu₂ ending in Nb, Au at 1.3 Å, Au at 2.7 Å, which ranks 0.38 J/m² behind: contact potential +1.09 eV and work of separation 3.52 J/m²", "in the same DFT with LaRh₂ ending in Rh, La at 0.6 Å, Rh₃ at 2.2 Å, which ranks 0.43 J/m² behind: contact potential +2.40 eV and work of separation 3.27 J/m²"], "bonding": "shortest distance across 2.75 Å (Au–Rh, the film's atom first); contacts within 1.17 times their covalent radii and 0.7 Å of both atoms' shortest: Au–Rh 23.8 per nm² at 2.75–2.81 Å, Au–La 27.8 per nm² at 3.06–3.61 Å", "structure": {"cell_A": [[5.394, 0.0, 0.0], [-2.697, 4.671, 0.0], [0.0, 0.0, 38.4]], "symbols": "Rh La Rh Rh Rh La Rh La Rh Rh Rh La Rh La Rh Rh Rh La Au Nb Au Au Nb Au Au Nb Au Au Nb Au Au Nb Au Au Nb Au", "substrate_atoms": 18, "positions_from_the_learned_potential_A": [[0.01, 0.0, 6.87], [-0.0, 3.1, 7.1], [4.03, 0.78, 8.9], [1.37, 0.78, 8.91], [2.7, 3.09, 8.9], [-0.0, 3.11, 10.5], [2.7, 1.55, 11.11], [2.69, 4.66, 11.64], [1.35, 2.34, 13.31], [-1.35, 2.34, 13.31], [2.7, -0.0, 13.31], [0.01, 0.0, 14.91], [0.01, 3.11, 15.53], [2.71, 1.56, 16.13], [-1.34, 3.9, 17.74], [1.38, 3.9, 17.67], [0.02, 1.54, 17.68], [2.71, 1.57, 19.58], [2.66, 1.59, 31.53], [1.31, 3.93, 30.17], [2.67, 1.6, 28.81], [4.69, 0.42, 27.49], [3.34, 2.76, 26.15], [0.69, 2.73, 24.83], [2.66, 1.59, 23.15], [1.32, 3.92, 22.33], [0.04, 3.1, 20.01], [-1.38, 3.93, 31.53], [-0.04, 1.59, 30.17], [-1.38, 3.93, 28.81], [0.64, 2.76, 27.49], [1.99, 0.42, 26.15], [4.64, 0.45, 24.83], [-1.38, 3.93, 23.37], [-0.03, 1.59, 22.33], [5.38, 0.02, 20.03]], "relaxed_positions_A": [[0.01, 0.0, 6.87], [-0.0, 3.1, 7.1], [4.03, 0.78, 8.9], [1.37, 0.78, 8.91], [2.7, 3.09, 8.9], [-0.0, 3.11, 10.5], [2.7, 1.55, 11.11], [2.69, 4.66, 11.64], [1.35, 2.34, 13.31], [-1.35, 2.34, 13.31], [2.7, 0.0, 13.31], [-0.0, 0.01, 14.89], [-0.02, 3.13, 15.5], [2.71, 1.55, 16.1], [-1.3, 3.87, 17.76], [1.4, 3.89, 17.62], [0.04, 1.53, 17.62], [2.74, 1.54, 19.57], [2.67, 1.58, 31.54], [1.32, 3.92, 30.18], [2.68, 1.59, 28.82], [4.7, 0.41, 27.5], [3.35, 2.75, 26.17], [0.69, 2.72, 24.84], [2.68, 1.58, 23.17], [1.33, 3.92, 22.32], [0.11, 3.06, 19.98], [-1.37, 3.92, 31.54], [-0.03, 1.58, 30.18], [-1.37, 3.92, 28.82], [0.65, 2.75, 27.5], [2.0, 0.41, 26.17], [4.66, 0.43, 24.84], [-1.37, 3.92, 23.38], [-0.02, 1.57, 22.32], [5.37, 0.02, 19.99]], "largest_force_eV_per_A": 0.031}, "notes_on_the_results": {"warnings": ["The interface has rearranged, moving an atom of Au in NbAu₂ by 3.1 Å. The work includes that, and another search could end elsewhere."]}, "run_times": ["structure search with the learned potential PET-MAD and D3 (36 atoms): 141 s on 16 vCPUs (AMD EPYC).", "r²SCAN+rVV10 relaxation of a slab in our DFT code, 4 runs (18 to 36 atoms): 27 to 118 s each on 16 vCPUs (AMD EPYC).", "r²SCAN+rVV10 single point of a slab in our DFT code, 4 runs (18 to 36 atoms): 17 to 95 s each on 16 vCPUs (AMD EPYC, Intel Xeon).", "r²SCAN+rVV10 relaxation of a slab in our DFT code, 3 runs (18 to 36 atoms): 63 to 341 s each on 16 vCPUs (AMD EPYC, Intel Xeon).", "r²SCAN+rVV10 single point of a slab in our DFT code, 3 runs (18 to 36 atoms): 55 to 217 s each on 16 vCPUs (AMD EPYC)."]}